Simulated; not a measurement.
{"film": "amorphous In–Ga–Zn oxide (In:Ga:Zn = 3:2:1)", "defect": "an added O₂ molecule", "series": "O₂ molecules in amorphous In–Ga–Zn oxide (In:Ga:Zn = 3:2:1), from site to site", "method": "Plane-wave PAW DFT in our DFT code, at the one k-point (¼, ¼, ¼) and at the film's own fixed lattice. r²SCAN found the structures, with the middle of a smooth cutoff at 330 eV in the searches and then at 540 eV. HSE06, DD-PBE0 and HISS are single points at those structures, at 510 eV. DD-PBE0 has 1/ε∞ = 0.267 of exact exchange, by the film's calculated ε∞, and HISS is a double range-separated hybrid. An even number of electrons was relaxed without spin, and then tested for a lower magnetic state in r²SCAN, but not in the hybrids. \"HSE06, relaxed\" is no single point, but has each structure converged again in HSE06. At each charge DFT relaxed starting structures about the site. Where a first round of those gave a form of the wanted sort, with an even number of electrons, a learned potential proposed more. The lowest form of that sort was taken, which needn't be the lowest in the cell. Where hops were searched, it then settled, step by step, into any lower minimum that it reaches with its charge kept, either over less than 0.2 eV or, if that minimum is no hop away, by a way no higher than its lowest hop. The film wasn't annealed about it. The two added O stay bonded: as a molecule at 0, a superoxide at −1 and a peroxide at −2. Unlike other even forms, the molecule was relaxed with spin, as a triplet, and has to keep at least 1.4 of its spin of 2 on its own atoms. Two separate added O may lie lower, and so may the charge −4, as two oxide ions. The first starts lay within about 3.5 Å of the chosen O, and were followed wherever they relaxed to. No dispersion correction was added, which would lower a molecule's energy in the film. Its turning and rattling are treated as harmonic vibrations, which is crude in a wide void. A formation energy has the Fermi level at the same method's conduction edge, counts O from ½O₂ at rest, and has Kumagai and Oba's correction for a charge's images. A level (q/q′) is the Fermi level at which those charges' lowest forms tie. Unless they say otherwise, levels are counted from the same method's conduction edge in the perfect cell, with its atoms at rest, so a positive one is in the band. The valence edge is that cell's highest filled level, and a level under it means that the holes would rather be in the band. Two charges' forms may lie at different places, and what is calculated from both then includes the energy of that move. The edges are from a 2×2×2 mesh through Γ. Electrons that spread over more than a quarter of the atoms are the band's, and give no value. Atoms' charges and spins, lengths and harmonic wavenumbers are r²SCAN's, the last with all but the defect's own atoms held. A free energy adds the ideal gases, those atoms' modes and an O₂'s spin states, less the chosen O's three modes for each O of the film that those atoms include or replace, and no other change in the film's vibrations or edges. To see whether the glass itself had relaxed, each of r²SCAN's forms was undone and relaxed, which can miss a gain. A form one hop away wasn't, and may include one. It's the end of a hop that was recorded, and others may end lower. In, Ga and Zn count as bonded to O, F or N within 2.65, 2.35 and 2.5 Å, and to Cl within 0.35 more. Two anions are bonded within 2.1 Å, or 2.3 with Cl. A metal's count of O leaves out an added O₂. Its bond to O is broken or made if it passes that length by 0.15 Å on both sides. Coordinates are in Å from the middle of the defect's anions, or from the O that has most of a lone hole, as are a form's distances to the chosen site and to other forms. The film's change leaves out any atom that is added or taken out, with its bonds.", "film's_making": "The film is modelled by 8 cubic, periodic and stoichiometric cells of 174 atoms, with no surface and no hydrogen of their own. A learned potential cooled each from a melt, at 10 K/ps from 1,900 to 700 K, at no pressure. r²SCAN relaxed the cells to zero pressure, though a cube keeps a shear stress of about 1 GPa, and aged them: it put a vacancy (neutral, and +2) or a proton at each O, or a hydride beside each metal atom, relaxed, undid that and relaxed again, and kept any form that was over 0.04 eV lower with no O–O or metal–metal bond. A wider search can still find lower ones. A sputtered or ALD film isn't made so, and its structure may differ.", "known_errors": "At 30 sites of ten such defects in three compositions, r²SCAN's search was repeated with up to twice the starts and other random shakes. Of their 55 forms, 51 kept their energy within 0.05 eV. The other four differed by 0.3 to 0.5 eV (20 to 35% of r²SCAN's mean gap), two each way, so a search can miss a lower form. In cells four times as large, relaxed again in r²SCAN at the lower cutoff and with no new search, 55 formation energies moved by 0.13 eV, and 39 levels by 0.12 (root mean squares; both about 9% of that gap). Those of charged added O, of two holes and of two trapped electrons moved by up to 0.5. At the same structures, 16 r²SCAN levels differed in VASP by 0.04 eV, and 47 formation energies by 0.08 (root mean squares; 3 and 6% of that gap). From each method's conduction edge, 27 two-electron levels of added O, and of N, F or Cl in an O's place, lay on average 0.60 eV higher in r²SCAN than in the RPA with G₀W₀'s edge, and 0.42 higher in HSE06 (20 and 14% of G₀W₀'s gap). DD-PBE0's and HISS's differed from the RPA's by 2 and 4% of it (root mean squares).", "lab_check": "No energy or level of this defect in an amorphous film was compared with a measurement, so those and their trends with composition are unchecked. We found no sound measured energy of a peroxide of In, Ga or Zn. In crystals, the enthalpies of making Li₂O₂, SrO₂ and BaO₂ from their metals' oxides and O₂ were compared with measured ones, at 298 K and with r²SCAN's harmonic modes. HSE06's were too high by 0.29 eV for each added O (a root mean square; 49% of their size), which misses our bar of 0.2 eV, DD-PBE0's by 49%, HISS's by 41% and r²SCAN's by 27%. HSE06's changes between metals were off by 17% of the measured changes, within our bar of 50%. HSE06's gap of amorphous InGaZnO₄ is 21% under measured ones, and DD-PBE0's and HISS's are 8 to 9% over.", "cell": {"atoms": "In36 Ga24 Zn12 O102", "side_Å": 13.08, "film's_density_g/cm³": 6.15}, "site": "cell 2, site 89, an O that was chosen beside its cell's widest void", "cell's_gap_eV": {"r²SCAN": 1.1, "HSE06": 2.18, "DD-PBE0": 3.04, "HISS": 3.07, "HSE06, relaxed": 2.29}, "calculated_static_permittivity_in_the_correction": 14.0, "charges": [{"charge": "0", "starting_structures": "28, of which 2 shared their charge with a band, or had another spin on the molecule", "it_is": "a triplet O₂ molecule", "bonds": ["O–O at 1.206 Å"], "its_anions": [{"atom": "O", "its_metals_(and_how_many_O_each_has)": "none", "Bader_charge_e": -0.06, "spin": 0.93}, {"atom": "O", "its_metals_(and_how_many_O_each_has)": "none", "Bader_charge_e": -0.02, "spin": 0.96}], "from_the_chosen_site_Å": 2.7, "film's_change": {"furthest_move": "O by 0.13 Å"}, "atoms_within_3.5_Å_xyz": "O -0.38 0.46 0.07; O 0.38 -0.46 -0.07; O -0.95 -1.79 1.99; O -2.21 -1.46 -1.06; O 0.42 1.31 -2.61; O 0.05 0.81 3.03; O 3.06 0.21 -0.69; Ga -0.03 2.73 -1.58; Zn -1.97 -2.47 0.55; O 2.23 1.74 1.57; O -0.25 3.27 0.22; O 2.02 -1.99 -1.75; In 2.03 0.02 2.70; O -3.17 1.15 -0.33", "its_own_atoms'_wavenumbers_cm⁻¹": [1585, 171, 148, 136, 105, 82], "formation_energy_eV": {"r²SCAN": 0.12, "HSE06": 0.46, "DD-PBE0": 0.44, "HISS": 0.37, "HSE06, relaxed": 0.45}, "to_add_for_a_free_energy_eV": {"against": "0.2 bar of O₂", "100 °C": 0.6, "250 °C": 0.82}}, {"charge": "−1", "starting_structures": "14, of which 4 shared their charge with a band, or had another spin on the molecule", "it_is": "a superoxide ion", "bonds": ["O–O at 1.331 Å"], "its_anions": [{"atom": "O", "its_metals_(and_how_many_O_each_has)": "In at 2.20 Å (5 O), Zn at 2.31 Å (4 O)", "Bader_charge_e": -0.43, "spin": 0.4}, {"atom": "O", "its_metals_(and_how_many_O_each_has)": "In at 2.41 Å (5 O)", "Bader_charge_e": -0.33, "spin": 0.52}], "from_the_chosen_site_Å": 1.98, "film's_change": {"furthest_move": "O by 0.87 Å", "move_over_0.5_Å": "2 O", "bonds_broken": "2 In–O", "bonds_made": "1 In–O and 1 Zn–O"}, "its_own_atoms'_wavenumbers_cm⁻¹": [1142, 413, 303, 244, 166, 158], "highest_filled_Kohn–Sham_level,_where_it's_over_the_valence_edge_and_lies_at_the_defect,_from_the_conduction_edge_eV": {"r²SCAN": -0.54, "HSE06": -1.73, "DD-PBE0": -2.61, "HISS": -2.8, "HSE06, relaxed": -1.58}, "formation_energy_eV": {"r²SCAN": 0.42, "HSE06": 0.68, "DD-PBE0": 0.3, "HISS": 0.15, "HSE06, relaxed": 0.64}, "of_which_the_images'_correction_in_r²SCAN_eV": 0.06, "to_add_for_a_free_energy_eV": {"against": "0.2 bar of O₂", "100 °C": 0.7}}, {"charge": "−2", "starting_structures": "40", "it_is": "a peroxide ion", "bonds": ["O–O at 1.474 Å"], "its_anions": [{"atom": "O", "its_metals_(and_how_many_O_each_has)": "Ga at 1.91 Å (4 O)", "Bader_charge_e": -0.68}, {"atom": "O", "its_metals_(and_how_many_O_each_has)": "Ga at 1.87 Å (3 O), In at 2.09 Å (4 O)", "Bader_charge_e": -0.75}], "from_the_chosen_site_Å": 3.42, "film's_change": {"furthest_move": "O by 1.71 Å", "move_over_0.5_Å": "2 O, 2 In, 1 Ga and 1 Zn", "bonds_broken": "5 In–O, 2 Ga–O and 1 Zn–O", "bonds_made": "5 In–O, 2 Ga–O and 1 Zn–O"}, "atoms_within_3.5_Å_xyz": "O 0.31 0.67 0.03; O -0.31 -0.67 -0.03; Ga -1.74 -0.38 -1.20; Ga -0.31 1.68 1.52; In 1.03 -1.79 1.12; O -1.50 0.32 2.09; O -0.64 -0.17 -2.66; O 2.72 -0.55 1.17; O 1.23 2.76 0.83; In 2.87 1.41 0.25; O -2.93 1.00 -1.27; O 2.20 1.96 -1.74; O -0.88 -2.80 1.77", "its_own_atoms'_wavenumbers_cm⁻¹": [885, 649, 495, 316, 247, 224], "formation_energy_eV": {"r²SCAN": 0.17, "HSE06": 0.39, "DD-PBE0": -0.36, "HISS": -0.45, "HSE06, relaxed": 0.32}, "of_which_the_images'_correction_in_r²SCAN_eV": 0.29, "to_add_for_a_free_energy_eV": {"against": "0.2 bar of O₂"}}], "between_the_charges'_forms_in_r²SCAN_Å": {"0 and −1": 1.3, "0 and −2": 3.5, "−1 and −2": 4.1}, "levels_from_the_conduction_edge_eV": {"(0/−2)": {"r²SCAN": 0.02, "HSE06": -0.03, "DD-PBE0": -0.4, "HISS": -0.41, "HSE06, relaxed": -0.07}, "(0/−1)": {"r²SCAN": 0.3, "HSE06": 0.22, "DD-PBE0": -0.15, "HISS": -0.22, "HSE06, relaxed": 0.19}, "(−1/−2)": {"r²SCAN": -0.25, "HSE06": -0.29, "DD-PBE0": -0.66, "HISS": -0.6, "HSE06, relaxed": -0.32}}, "correlation_energy_U,_the_second_electron's_level_less_the_first's_eV": {"r²SCAN": -0.55, "HSE06": -0.52, "DD-PBE0": -0.51, "HISS": -0.37, "HSE06, relaxed": -0.51}, "stablest_of_these_charges_at_the_conduction_edge,_before_any_hop": {"r²SCAN": "0", "HSE06": "−2", "DD-PBE0": "−2", "HISS": "−2", "HSE06, relaxed": "−2"}, "those_methods_agree_on_it": false, "notes": ["At charge −2, the film doesn't go back once the defect is undone, but in r²SCAN stays 0.06 eV over where it began."], "note_on_the_runs": "A run of rough relaxations has up to four, with the time of all and the steps of the longest.", "run_times": ["rough r²SCAN relaxations of a search, in our DFT code, 8 runs (174 to 176 atoms): 60 to 3,262 s each on 8 vCPUs (AMD EPYC, AMD EPYC 9755, Intel Xeon).", "rough r²SCAN relaxations of a search, in our DFT code, 28 runs (174 to 176 atoms): 106 to 2,444 s each on 4 vCPUs (AMD EPYC, Intel Xeon).", "relaxations with a learned potential, and not DFT, 2 runs (176 atoms): 7 to 8 s each on one shared H100.", "r²SCAN relaxation and single point, in our DFT code (176 atoms): 809 s on 16 vCPUs (AMD EPYC).", "single points in HSE06, DD-PBE0, HISS, with the search for lower states, in our DFT code, 3 runs (176 atoms): 50 to 181 s each on one H100.", "HSE06 relaxation and single point, in our DFT code, 3 runs (176 atoms): 25 to 62 s each on one H100.", "r²SCAN force constants by finite differences, in our DFT code, 4 runs (174 to 176 atoms): 271 to 2,114 s each on 8 vCPUs (AMD EPYC, Intel Xeon).", "r²SCAN relaxation and single point, in our DFT code, 4 runs (174 to 176 atoms): 163 to 741 s each on 8 vCPUs (AMD EPYC, Intel Xeon).", "the molecule O₂ in each method, in our DFT code (2 atoms): 291 s on 8 vCPUs (AMD EPYC).", "single points in HSE06, DD-PBE0, HISS, with the search for lower states, in our DFT code (174 atoms): 42 s on one H200.", "HSE06 relaxation and single point, in our DFT code (174 atoms): 20 s on one H200.", "single points in r²SCAN, HSE06, DD-PBE0, HISS, with the search for lower states, in our DFT code (174 atoms): 122 s on one H200.", "single points in HSE06, with the search for lower states, in our DFT code (174 atoms): 36 s on one H200."]}